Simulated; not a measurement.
{"formula": "Sc3CoZn", "space_group": "Fmmm", "property": "relaxed structure and formation energy", "method": {"name": "r²SCAN", "program": "dft", "known_error": "On magnetic metals in our tests, it missed measured formation enthalpies by 0.08 eV per atom and volumes by 2% on average. Its competing phases and elements may have used any of our builds. Put on one zero, their energies agreed within 0.13 meV per atom in nine of ten, but about one magnetic run in fifty ended in another state."}, "notes": ["A learned potential took the relaxation's first steps, and DFT finished it. No distortion of lower symmetry was looked for, except any that an order of spins or orbitals brings, so the crystal may be unstable against one.", "The hull is built from a list of measured and predicted phases of these elements, in the same method. Most of those were relaxed by a learned potential and then loosely by DFT, which in a few left the potential's cell as it was.", "In our tests the cohesive energies of 22 transition metals missed by 0.4 eV per atom on average, and a compound carries its elements' errors in proportion.", "The states at the Fermi level are averaged over about 0.1 eV.", "A label such as Sc1 counts that element's sites, in the structure's order.", "The formation energy is relative to hcp Sc (ferromagnetic in r²SCAN, unlike the real metal; the moments lower that metal by about 40 meV per Sc atom), ferromagnetic fcc Co (lower in r²SCAN than its usual form) and hcp Zn.", "Our list of phases has no other structure of this formula, so none was compared.", "r²SCAN puts the magnetic metals Cr, Fe and Co too low in energy beside many of their compounds, so one that has been made can seem unstable, most of all where that element is among its competing phases. In our tests, the formation energies of CoSb, Co₂P, Zr₂Co, HfCo₂, FeGe, FeSi and Cr₃Si lay about 0.1 to 0.2 eV per atom above measured ones, but those of Pt's alloys with Cr or Fe (CrPt₃, FePt, FePt₃ and Fe₃Pt) lay about as far below."], "caution": "Some of these results are doubtful; see the notes after them.", "structure": {"cell": {"a": 5.789, "b": 8.571, "c": 14.935}, "sites": [["Sc", "8i", 0, 0, 0.1989], ["Sc", "16m", 0, 0.1897, 0.394], ["Co", "8f", 0.25, 0.25, 0.25], ["Zn", "8g", 0.2018, 0, 0]], "relaxed_in": "r²SCAN", "before_relaxation": {"source": "a calculated one from the Alexandria database", "space_group": "Fmmm", "cell": {"a": 5.792, "b": 8.665, "c": 15.013}, "sites": [["Sc", "8i", 0, 0, 0.1985], ["Sc", "16m", 0, 0.1883, 0.3929], ["Co", "8f", 0.25, 0.25, 0.25], ["Zn", "8g", 0.2048, 0, 0]]}}, "values": {"formation_energy_eV_per_atom": -0.235, "energy_above_hull_meV_per_atom": 66, "cohesive_energy_eV_per_atom": 3.89, "band_gap_eV": 0.0, "states_at_fermi_level_per_eV_per_atom": 0.56, "unenhanced_sommerfeld_coefficient_mJ_per_K2_per_mol_of_atoms": 1.32, "density_g_per_cm3": 4.65, "volume_Å3_per_atom": 18.53, "magnetic_order": "antiferromagnetic", "kind_of_order_is_decided_in_this_method": true, "net_moment_μB_per_formula_unit": 0.0, "dimensions_of_bonding": 3, "is_polar": false, "nearest_neighbours_Å": {"Zn–Zn": 2.34, "Sc–Co": 2.64}, "neighbours": {"Sc1": "4 Co at 2.70 Å, 10 Sc at 3.00 to 3.60 Å and 2 Zn at 3.19 Å", "Sc2": "2 Co at 2.64 Å, 4 Zn (2 at 2.85 and 2 at 3.31 Å) and 8 Sc at 3.00 to 3.60 Å", "Co": "8 Sc (4 at 2.64 and 4 at 2.70 Å) and 2 Co at 2.89 Å", "Zn": "1 Zn at 2.34 Å and 10 Sc (4 at 2.85, 2 at 3.19 and 4 at 3.31 Å)"}, "lowest_mixture_of_other_formulas": [{"formula": "Sc2CoZn", "space_group": "P4/mmm", "share_of_atoms": 0.8, "formation_energy_eV_per_atom": -0.376, "structure_is_from": "Alexandria"}, {"formula": "Sc", "share_of_atoms": 0.2}], "energy_above_that_mixture_meV_per_atom": 66}, "notes_on_the_results": {"notes": ["DFT often gives a metal weak moments that the real one lacks, so this one's may not be real."]}, "run_times": {"relaxation_and_ground_state": ["The learned potential PET-OMat, first guess at the structure, which DFT may not use (10 atoms): 10 s on 4 vCPUs (AMD EPYC).", "r²SCAN single point, 7 runs (10 atoms): from 17 s (240 k-points, light settings) to 67 s (240 k-points, spin-polarised, light settings) on 4 vCPUs (AMD EPYC), summing to 3.5 min.", "r²SCAN single point, 8 runs (20 atoms, spin-polarised): from 21 s (120 k-points, light settings) to 85 s (180 k-points, light settings) on 16 vCPUs (AMD EPYC), summing to 5.1 min.", "r²SCAN relaxation, 2 runs (10 atoms, 245 k-points): 8 s (2 steps) and 11 s (5 steps) on 16 vCPUs (AMD EPYC).", "r²SCAN single point with band energies (20 atoms, 240 k-points, bands at 142 k-points, spin-polarised): 1.9 min on 16 vCPUs (AMD EPYC).", "Together these used 2.2 vCPU-hours."]}}